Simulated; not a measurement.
{"step": "Si–Si + H₂ → Si–H + H–Si", "site": "a vacancy of O", "place": "1.3 Å into the amorphous SiO₂ from interface 2, amorphous InGaZnO₄ over amorphous SiO₂", "stack": "amorphous SiO₂ on amorphous InGaZnO₄", "series": ["the reactions of one O vacancy (at O99, a vacancy of O) in a stack of amorphous SiO₂ on amorphous InGaZnO₄, by the reagent", "the step Si–Si + H₂ → Si–H + H–Si, at the O vacancy of amorphous SiO₂ in a stack of amorphous SiO₂ on amorphous InGaZnO₄, by its depth at interface 2, amorphous InGaZnO₄ over amorphous SiO₂"], "model": "The clean cell has 245 atoms and is 11.0 × 11.0 Å in the plane. It repeats 14 Å of amorphous InGaZnO₄ and 12 Å of amorphous SiO₂, with no vacuum. The periodic stack has 14 Å of amorphous InGaZnO₄ and 12 Å of amorphous SiO₂, with two abrupt interfaces and no hydrogen. Both glasses were melted and quenched together, with walls to keep their cations from mixing, on the learned potential NEP89, and then annealed on the learned potential PET-MAD, while a restraint kept the layers from polarising along the normal. This one was chosen from 8 that r²SCAN relaxed, by their energies, gaps, built-in fields and odd coordinations. r²SCAN aged it by keeping whichever of 644 local disturbances lowered it, and relaxed its atoms and its period at a fixed area. The disorder of so small a cell leaves a built-in field of about 0.6 V/nm in the amorphous SiO₂, in r²SCAN. It is one model of many possible local structures.", "method": "Plane-wave PAW DFT in our DFT code, with waves that fade out about a cutoff of 510 eV and end at 561, the one k-point (¼, ¼, ¼) and 0.01 eV of Gaussian smearing. A model of springs sketched routes for this step, with its possible partners and the sides from which they meet. A learned potential followed those, and proposed 4 routes. The meta-GGA r²SCAN took a single point at each one's top, and relaxed the ends of the lowest 3, with all atoms free in a fixed lattice. It ran a climbing-image nudged elastic band of five inner images on 3 of them, and the one with about the lowest top is given, with a preference for the named bonds and for low ends. The screened hybrid HSE06 then relaxed that route's ends and band again. The values in the double range-separated hybrid HISS are single points on HSE06's structures. The values in r²SCAN+rVV10 and the GGA RPBE are single points on r²SCAN's structures. The periodic images of each stage's fitted dipole are removed by this study's own model of layered dielectrics. Every functional's start, top and end were solved with a search for lower electronic states. This is one step at one site of one model, and another mechanism can be lower. The energies have no vibrations, tunnelling or temperature.", "known_errors": "Against 10 measured activation energies of H₂'s reaction with dangling bonds and of the H's loss, with zero-point terms, HSE06 was 0.35 eV off on average (16% of their size). That missed our marks, but beat predicting no change between like cases. The others' mean misses were: HISS 0.36 eV (17%), r²SCAN 0.39 eV (18%). At the Si and Ge of a channel, its barriers counted from H₂ in the gas were on average 0.33 eV too low (21%), and its energies to free an H atom 0.48 eV too high (18%). Some of the measured barriers count from H₂ dissolved in the oxide, which could move that first error by 0.1 eV (6%) either way. Those are all in Si, SiGe, SiC or SiO₂, and no other material's, passivant's or step's energy was checked. In 162 cases drawn at random, a wider search from another seed found a top over 0.1 eV lower in r²SCAN for 11, by up to 1.05 eV (65% of its barrier). In 124 cases, VASP's r²SCAN barrier on the same structures differed by 0.01 eV on average (0.9%). A site alone was relaxed once from the clean stack's structure, with no search for lower forms. ", "notes": ["The two paths differ in whether Zn51–O103 changes, so some of the functionals' spread may come from that."], "conventions": "The reaction energy is the end's less the start's. Each is this route's own local minimum, with the reactants or the products side by side, and their lowest form can lie well under it. Atoms keep their numbers in the clean stack, but for added ones and the site's own H, which follow those, and z runs across the layers. Each near atom is given in one periodic image, so a bond may cross the cell's edge. An IAO charge is an atom's charge in our DFT code's intrinsic atomic orbitals.", "bonds_in_HSE06": {"broken": ["Si152–Si154", "H246–H247"], "formed": ["In34–O103", "Si152–H246", "Si154–H247"]}, "barrier_eV": {"HSE06": 2.11, "HISS": 2.21}, "reverse_barrier_eV": {"HSE06": 2.6, "HISS": 2.91}, "reaction_energy_eV": {"HSE06": -0.49, "HISS": -0.7}, "agreement_of_the_functionals": {"spread_of_the_barrier": "0.15 eV, or 7% of HSE06's barrier", "all_give_the_reaction_energy_one_sign": false}, "paths": {"HSE06": {"distance_along_it_angstrom": [0.0, 0.76, 2.35, 3.43, 4.44, 4.91, 6.32], "uncorrected_energy_eV": [0.0, 0.01, 0.58, 2.11, 0.07, -0.26, -0.49], "lengths_angstrom": {"In34–O103": [2.83, 2.79, 2.52, 2.4, 2.31, 2.3, 2.34], "Si152–Si154": [2.45, 2.46, 2.57, 2.91, 3.31, 3.47, 3.68], "Si152–H246": [3.25, 3.06, 2.3, 1.69, 1.48, 1.47, 1.46], "Si154–H247": [3.92, 3.41, 2.49, 1.94, 1.44, 1.44, 1.44], "H246–H247": [0.74, 0.74, 0.75, 1.01, 1.77, 1.84, 1.78]}}}, "rates": {"about": "Estimates as (kT/h) exp(−barrier/kT), with any zero-point term above, and with no entropy or tunnelling. They are for atoms that already lie as at that end, so the supply of a reactant isn't in them. A barrier under 0.15 eV has none, nor has a path with no top between its ends, or an end that is held or that lies over a dip. The isotope ratio is from the harmonic partition functions of the modes above. An error of 0.1 eV is a factor of 18 at 125 °C, and of 6 at 400 °C.", "forward at 125 °C": {"log10_per_second": {"HSE06": -14.5, "HISS": -15.7}, "spread_in_decades": 1.9, "rate_over_that_with_D_for_every_moving_H": 1.7}, "forward at 400 °C": {"log10_per_second": {"HSE06": -3.0, "HISS": -3.8}, "spread_in_decades": 1.1, "rate_over_that_with_D_for_every_moving_H": 1.9}, "reverse at 125 °C": {"log10_per_second": {"HSE06": -18.7, "HISS": -22.7}, "spread_in_decades": 9.4, "rate_over_that_with_D_for_every_moving_H": 2.6}, "reverse at 400 °C": {"log10_per_second": {"HSE06": -5.6, "HISS": -7.9}, "spread_in_decades": 5.5, "rate_over_that_with_D_for_every_moving_H": 1.9}}, "electrons_in_HSE06": {"gap of amorphous InGaZnO₄, eV": 2.62, "start": {"iao_charges": {"H246": 0.01, "H247": -0.01, "Si154": 1.3, "Si152": 1.4}, "localised orbitals over the valence edge of amorphous InGaZnO₄": [{"eV": 0.05, "spin": "both", "filling": 1.0, "largest_shares": {"Si154": 0.22, "Si152": 0.19, "O217": 0.1, "O222": 0.1}}]}, "top": {"iao_charges": {"H246": -0.08, "H247": 0.04, "Si154": 1.19, "Si152": 1.55}, "localised orbitals over the valence edge of amorphous InGaZnO₄": [{"eV": 1.62, "spin": "both", "filling": 1.0, "largest_shares": {"Si154": 0.24, "H246": 0.22, "H247": 0.17, "O71": 0.06}}]}, "end": {"iao_charges": {"H246": -0.16, "H247": -0.18, "Si154": 1.51, "Si152": 1.52}}}, "ends_in_HSE06": {"start": [{"atom": "H246", "bonds_angstrom": {"H247": 0.744}}, {"atom": "H247", "bonds_angstrom": {"H246": 0.744}}, {"atom": "Si154", "bonds_angstrom": {"O93": 1.648, "O71": 1.65, "O138": 1.652, "Si152": 2.454}, "bond_angles_degrees": [96.8, 99.8, 100.0, 111.7, 119.5, 126.7]}, {"atom": "Si152", "bonds_angstrom": {"O222": 1.639, "O217": 1.659, "O118": 1.668, "Si154": 2.454}, "bond_angles_degrees": [95.7, 103.8, 105.6, 108.5, 113.5, 128.6]}], "end": [{"atom": "H246", "bonds_angstrom": {"Si152": 1.46}}, {"atom": "H247", "bonds_angstrom": {"Si154": 1.439}}, {"atom": "Si154", "bonds_angstrom": {"H247": 1.439, "O93": 1.616, "O71": 1.634, "O138": 1.638}, "bond_angles_degrees": [100.6, 105.5, 110.3, 110.5, 111.7, 117.6]}, {"atom": "Si152", "bonds_angstrom": {"H246": 1.46, "O222": 1.634, "O217": 1.65, "O118": 1.676}, "bond_angles_degrees": [98.3, 106.5, 107.6, 108.3, 116.6, 119.9]}]}, "near_atoms_in_HSE06_angstrom": {"start": {"H247": [0.91, -0.68, -2.13], "H246": [1.47, -0.96, -1.73], "Si152": [0.89, 0.21, 1.24], "Si154": [-1.28, 1.13, 0.57], "O93": [-1.75, 1.05, -1.0], "O217": [1.8, 1.46, 0.64], "O118": [1.53, -1.29, 0.91], "O222": [0.92, 0.29, 2.88], "O126": [0.83, 2.5, -1.47], "O71": [-1.09, 2.7, 1.07], "O138": [-2.73, 0.87, 1.31], "Si160": [1.83, 2.82, -0.26], "O96": [-0.34, 1.16, -3.45], "O211": [-2.34, -1.76, 2.5], "Si173": [0.76, 2.25, -3.05], "Si153": [1.93, -2.69, 1.7], "Si166": [-3.1, 1.55, -1.74], "Zn43": [-3.26, -0.18, 2.82], "O213": [0.93, -2.81, 2.99], "O240": [-0.78, -2.34, -3.69], "O84": [2.11, 1.63, -3.63], "O110": [4.1, 0.7, -2.17], "In29": [0.77, -1.24, 4.36], "Zn42": [-0.62, 3.56, 2.81], "O113": [1.12, -3.78, -2.42], "O90": [3.56, 1.49, 2.7], "O132": [4.7, 0.54, 0.36], "Zn59": [1.86, 1.62, 4.14], "In21": [-3.31, 2.92, 1.52], "O186": [-4.36, 0.59, -1.45], "O82": [-3.45, 3.01, -1.05], "O103": [3.52, -2.72, 2.12], "In34": [5.19, -4.9, 1.44]}, "top, those over 0.1 Å from the start": {"H247": [0.0, 0.0, 0.0], "H246": [0.81, -0.39, -0.45], "Si152": [1.18, 0.08, 1.13], "Si154": [-1.43, 1.19, 0.54], "O93": [-1.88, 1.14, -1.06], "O118": [2.02, -1.37, 1.06], "O222": [0.87, 0.2, 2.73], "O71": [-1.25, 2.76, 1.06], "O138": [-2.91, 0.92, 1.25], "Si153": [2.11, -2.84, 1.78], "Si166": [-3.22, 1.63, -1.82], "O213": [1.05, -2.87, 2.99], "O110": [3.95, 0.71, -2.14], "O90": [3.51, 1.39, 2.74], "In21": [-3.42, 2.97, 1.54], "O186": [-4.48, 0.67, -1.55], "O82": [-3.56, 3.08, -1.14], "O103": [3.7, -3.06, 2.25], "In34": [5.08, -4.87, 1.46]}, "end, those over 0.1 Å from the start": {"H247": [-0.75, 0.48, 0.76], "H246": [0.41, -0.81, 0.33], "Si152": [1.42, -0.22, 1.2], "Si154": [-1.77, 1.41, 0.36], "O93": [-2.07, 1.27, -1.22], "O217": [1.89, 1.22, 0.54], "O118": [2.49, -1.51, 1.24], "O222": [0.99, 0.07, 2.75], "O126": [0.74, 2.39, -1.42], "O71": [-1.47, 2.91, 0.94], "O138": [-3.18, 1.07, 1.11], "Si160": [1.81, 2.64, -0.25], "O96": [-0.49, 1.21, -3.47], "O211": [-2.33, -1.72, 2.38], "Si173": [0.6, 2.29, -3.03], "Si153": [2.24, -3.0, 1.87], "Si166": [-3.4, 1.71, -2.04], "Zn43": [-3.26, -0.13, 2.6], "O213": [1.06, -2.94, 2.96], "O84": [1.98, 1.78, -3.68], "O110": [3.77, 0.7, -2.11], "Zn42": [-0.7, 3.53, 2.71], "O113": [1.01, -3.76, -2.44], "O90": [3.46, 1.36, 2.73], "O132": [4.71, 0.67, 0.35], "Zn59": [1.86, 1.5, 4.04], "In21": [-3.55, 3.09, 1.68], "O186": [-4.64, 0.73, -1.73], "O82": [-3.74, 3.18, -1.49], "O103": [3.76, -3.33, 2.54]}}, "run_times": ["r²SCAN relaxation in our DFT code (245 atoms): 102 s on 16 vCPUs (AMD EPYC).", "r²SCAN single point with a search for lower states in our DFT code, 5 runs (244 to 246 atoms): 123 to 293 s each on 16 vCPUs (AMD EPYC, Intel Xeon).", "sketches of the reaction's routes from a model of springs: 5 s on 2 vCPUs (AMD EPYC).", "searches for saddles and their ends with a learned potential, and not DFT (246 atoms): 41 s on one shared H100.", "r²SCAN single point in our DFT code, 4 runs (246 atoms): 50 to 67 s each on 16 vCPUs (AMD EPYC, Intel Xeon).", "r²SCAN relaxation of a reaction's end in our DFT code, 7 runs (244 to 246 atoms): 111 to 208 s each on 16 vCPUs (AMD EPYC, Intel Xeon).", "r²SCAN elastic band in our DFT code, 3 runs (246 atoms): 1,493 to 3,551 s each on 16 vCPUs (AMD EPYC, Intel Xeon).", "HSE06 relaxation in our DFT code (245 atoms): 22 s on one H200.", "HSE06 single point with a search for lower states in our DFT code, 5 runs (244 to 246 atoms): 33 to 44 s each on one H200.", "HSE06 relaxation of a reaction's end in our DFT code, 2 runs (246 atoms): 18 to 19 s each on one H200.", "HSE06 elastic band in our DFT code (246 atoms): 121 s on one H200.", "HSE06 relaxation of a reaction's end in our DFT code (244 atoms): 844 s on 16 vCPUs (Intel Xeon).", "HISS single point with a search for lower states in our DFT code, 5 runs (244 to 246 atoms): 52 to 63 s each on one H200.", "RPBE single point with a search for lower states in our DFT code, 5 runs (244 to 246 atoms): 87 to 116 s each on 16 vCPUs (AMD EPYC, Intel Xeon).", "r²SCAN+rVV10 single point with a search for lower states in our DFT code, 5 runs (244 to 246 atoms): 101 to 157 s each on 16 vCPUs (AMD EPYC).", "r²SCAN displacements of hydrogen in our DFT code, 3 runs (246 atoms): 301 to 754 s each on 16 vCPUs (AMD EPYC, Intel Xeon)."]}